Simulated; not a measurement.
{"series": "ZrO2 with n Ti on cation sites, in a cell of 32 formula units, as a (111) film at 0% strain", "what_changes": "the number n", "about": "These values are gathered from the members' own records, and the series may have further members that aren't given here. A pair of members is compared in the methods that have both. The methods disagree on it if two put it in opposite orders, each by more than any stated margin, and it's otherwise too close to tell if one is within that margin. Signs are counted likewise. A percentage is null where the mean size is within the margin. Agreement between methods doesn't show that they're right.", "quantities": [{"quantity": "the monoclinic (P2₁/c) phase's energy over that of the polar phase in the film's named orientation, in meV per formula unit", "methods_and_checks": ["DFT, from structures that the learned potential PET-MAD proposed. Each semilocal functional has its own relaxations, and any other method is a single point on those of r²SCAN+rVV10. A film is a bulk cell, strained from its own composition's stress-free polar phase. This phase takes its lowest orientation on that plane in r²SCAN+rVV10, while the polar one that it's set against isn't turned. The other methods mostly keep that orientation, which needn't be their lowest. The nearest checks against measurements follow, for r²SCAN+rVV10. The tetragonal phase's energy over the monoclinic's at 0 K, against the heats of that change in hot HfO2 and ZrO2: 28% too high on 2 values (mark 30%); the change is 98% off. This missed our marks. Whether the dopants with which one lab found a high remanent polarisation (Y, La, Sr, Ba, Nd, Sm and Er) favour polar over monoclinic HfO2, at 6.25%, more than those with a low one (Al, Ga, In, Mg, Co and Ni): 42 of 42 pairs go the right way. This met our marks. The order within either group wasn't tested. Which way HfO2's phases move with more Y, Sr, Ba, Mg or Ce, against experiment: 5 of 6 go the right way. This met our marks. The wrong one is Mg's."], "members": [{"member": "n = 0 (Zr32O64)", "note": "Its own record lists a doubt. The cell that is listed as the monoclinic phase is strongly distorted, and lies 37% of the way to the tetragonal phase.", "r²SCAN": 27.6, "PBEsol": 36.7, "LDA": 58.0, "HSE06": 16.1}, {"member": "n = 2 (Zr30Ti2O64)", "note": "Its own record lists a doubt. The cell that is listed as the monoclinic phase is strongly distorted, and lies 36% of the way to the tetragonal phase.", "r²SCAN": 10.8, "PBEsol": 21.3, "LDA": 43.8, "HSE06": -2.6}, {"member": "n = 4 (Zr28Ti4O64)", "note": "Its own record lists a doubt. The cell that is listed as the monoclinic phase is strongly distorted, and lies 30% of the way to the polar phase.", "r²SCAN": 4.1, "PBEsol": 14.6, "LDA": 38.6, "HSE06": -10.9}]}, {"quantity": "the tetragonal (P4₂/nmc) phase's energy over that of the polar phase in the film's named orientation, in meV per formula unit", "methods_and_checks": ["DFT, from structures that the learned potential PET-MAD proposed. Each semilocal functional has its own relaxations, and any other method is a single point on those of r²SCAN+rVV10. A film is a bulk cell, strained from its own composition's stress-free polar phase. This phase takes its lowest orientation on that plane in r²SCAN+rVV10, while the polar one that it's set against isn't turned. The other methods mostly keep that orientation, which needn't be their lowest. The nearest checks against measurements follow, for r²SCAN+rVV10. The tetragonal phase's energy over the monoclinic's at 0 K, against the heats of that change in hot HfO2 and ZrO2: 28% too high on 2 values (mark 30%); the change is 98% off. This missed our marks. Whether the dopants with which one lab found a high remanent polarisation (Y, La, Sr, Ba, Nd, Sm and Er) favour polar over monoclinic HfO2, at 6.25%, more than those with a low one (Al, Ga, In, Mg, Co and Ni): 42 of 42 pairs go the right way. This met our marks. The order within either group wasn't tested. Which way HfO2's phases move with more Y, Sr, Ba, Mg or Ce, against experiment: 5 of 6 go the right way. This met our marks. The wrong one is Mg's."], "members": [{"member": "n = 0 (Zr32O64)", "r²SCAN+rVV10": 27.8, "r²SCAN": 31.0, "PBEsol": 27.1, "LDA": 12.6, "HSE06": 32.5}, {"member": "n = 2 (Zr30Ti2O64)", "r²SCAN": 18.7, "PBEsol": 18.9, "LDA": 11.1, "HSE06": 17.3}, {"member": "n = 4 (Zr28Ti4O64)", "r²SCAN+rVV10": 7.7, "r²SCAN": 7.1, "PBEsol": 10.7, "LDA": 8.9, "HSE06": 4.1}]}, {"quantity": "the best-oriented polar phase's energy over that of the polar phase in the film's named orientation, in meV per formula unit", "methods_and_checks": ["DFT, from structures that the learned potential PET-MAD proposed. Each semilocal functional has its own relaxations, and any other method is a single point on those of r²SCAN+rVV10. A film is a bulk cell, strained from its own composition's stress-free polar phase. This phase takes its lowest orientation on that plane in r²SCAN+rVV10, while the polar one that it's set against isn't turned. The other methods mostly keep that orientation, which needn't be their lowest. The nearest checks against measurements follow, for r²SCAN+rVV10. The tetragonal phase's energy over the monoclinic's at 0 K, against the heats of that change in hot HfO2 and ZrO2: 28% too high on 2 values (mark 30%); the change is 98% off. This missed our marks. Whether the dopants with which one lab found a high remanent polarisation (Y, La, Sr, Ba, Nd, Sm and Er) favour polar over monoclinic HfO2, at 6.25%, more than those with a low one (Al, Ga, In, Mg, Co and Ni): 42 of 42 pairs go the right way. This met our marks. The order within either group wasn't tested. Which way HfO2's phases move with more Y, Sr, Ba, Mg or Ce, against experiment: 5 of 6 go the right way. This met our marks. The wrong one is Mg's."], "members": [{"member": "n = 0 (Zr32O64)", "r²SCAN+rVV10": 0.0, "r²SCAN": 0.0, "PBEsol": 0.0, "LDA": 0.0, "HSE06": 0.0}, {"member": "n = 2 (Zr30Ti2O64)", "r²SCAN+rVV10": 0.0, "r²SCAN": 0.0, "PBEsol": 0.0, "LDA": 0.0, "HSE06": 0.0}, {"member": "n = 4 (Zr28Ti4O64)", "r²SCAN+rVV10": 0.0, "r²SCAN": 0.0, "PBEsol": 0.0, "LDA": 0.0, "HSE06": 0.0}], "agreement": {"margin": 2.0, "all methods": {"on_each_member's_sign": {"agree": 0, "disagree": 0, "too_close_to_tell": 3}, "on_each_pair's_order": {"agree": 0, "disagree": 0, "too_close_to_tell": 3}}, "r²SCAN against r²SCAN+rVV10": {"on_each_member's_sign": {"agree": 0, "disagree": 0, "too_close_to_tell": 3}, "on_each_pair's_order": {"agree": 0, "disagree": 0, "too_close_to_tell": 3}, "mean_difference": 0.0, "mean_absolute_difference_as_percent_of_the_mean_size": null, "mean_absolute_difference_in_changes_between_members_as_percent_of_their_mean_size": null}, "PBEsol against r²SCAN+rVV10": {"on_each_member's_sign": {"agree": 0, "disagree": 0, "too_close_to_tell": 3}, "on_each_pair's_order": {"agree": 0, "disagree": 0, "too_close_to_tell": 3}, "mean_difference": 0.0, "mean_absolute_difference_as_percent_of_the_mean_size": null, "mean_absolute_difference_in_changes_between_members_as_percent_of_their_mean_size": null}, "LDA against r²SCAN+rVV10": {"on_each_member's_sign": {"agree": 0, "disagree": 0, "too_close_to_tell": 3}, "on_each_pair's_order": {"agree": 0, "disagree": 0, "too_close_to_tell": 3}, "mean_difference": 0.0, "mean_absolute_difference_as_percent_of_the_mean_size": null, "mean_absolute_difference_in_changes_between_members_as_percent_of_their_mean_size": null}, "HSE06 against r²SCAN+rVV10": {"on_each_member's_sign": {"agree": 0, "disagree": 0, "too_close_to_tell": 3}, "on_each_pair's_order": {"agree": 0, "disagree": 0, "too_close_to_tell": 3}, "mean_difference": 0.0, "mean_absolute_difference_as_percent_of_the_mean_size": null, "mean_absolute_difference_in_changes_between_members_as_percent_of_their_mean_size": null}}}, {"quantity": "the polar phase's gap, in eV", "methods_and_checks": ["DFT, from structures that the learned potential PET-MAD proposed. Each semilocal functional has its own relaxations, and any other method is a single point on those of r²SCAN+rVV10. A film is a bulk cell, strained from its own composition's stress-free polar phase. The gap counts a defect's level. The nearest checks against measurements follow. The HSE06 gap, against a film of Hf0.5Zr0.5O2: 6% too high on 1 value (mark 10%). This met our marks."], "members": [{"member": "n = 0 (Zr32O64)", "r²SCAN+rVV10": 4.4, "r²SCAN": 4.4, "PBEsol": 3.87, "LDA": 3.9, "HSE06": 5.52}, {"member": "n = 2 (Zr30Ti2O64)", "r²SCAN+rVV10": 3.42, "r²SCAN": 3.44, "PBEsol": 3.04, "LDA": 3.05, "HSE06": 4.69}, {"member": "n = 4 (Zr28Ti4O64)", "r²SCAN+rVV10": 3.35, "r²SCAN": 3.38, "PBEsol": 2.96, "LDA": 2.97, "HSE06": 4.61}], "agreement": {"margin": 0.03, "all methods": {"on_each_member's_sign": {"agree": 3, "disagree": 0}, "on_each_pair's_order": {"agree": 3, "disagree": 0}}, "r²SCAN against r²SCAN+rVV10": {"on_each_member's_sign": {"agree": 3, "disagree": 0}, "on_each_pair's_order": {"agree": 3, "disagree": 0}, "mean_difference": 0.0167, "mean_absolute_difference_as_percent_of_the_mean_size": 0.4, "mean_absolute_difference_in_changes_between_members_as_percent_of_their_mean_size": 2.9}, "PBEsol against r²SCAN+rVV10": {"on_each_member's_sign": {"agree": 3, "disagree": 0}, "on_each_pair's_order": {"agree": 3, "disagree": 0}, "mean_difference": -0.433, "mean_absolute_difference_as_percent_of_the_mean_size": 11.6, "mean_absolute_difference_in_changes_between_members_as_percent_of_their_mean_size": 14.3}, "LDA against r²SCAN+rVV10": {"on_each_member's_sign": {"agree": 3, "disagree": 0}, "on_each_pair's_order": {"agree": 3, "disagree": 0}, "mean_difference": -0.417, "mean_absolute_difference_as_percent_of_the_mean_size": 11.2, "mean_absolute_difference_in_changes_between_members_as_percent_of_their_mean_size": 12.4}, "HSE06 against r²SCAN+rVV10": {"on_each_member's_sign": {"agree": 3, "disagree": 0}, "on_each_pair's_order": {"agree": 3, "disagree": 0}, "mean_difference": 1.22, "mean_absolute_difference_as_percent_of_the_mean_size": 32.7, "mean_absolute_difference_in_changes_between_members_as_percent_of_their_mean_size": 14.3}}}, {"quantity": "the barrier to uniform reversal by the tetragonal structure, in meV per formula unit", "methods_and_checks": ["DFT, from structures that the learned potential PET-MAD proposed. Each semilocal functional has its own relaxations, and any other method is a single point on those of r²SCAN+rVV10. A film is a bulk cell, strained from its own composition's stress-free polar phase. A barrier is its top over the starting state, so it leaves out the larger climb from any lower structure on the way. Barriers have no measured values. The nearest checks against measurements follow, for r²SCAN+rVV10. The steepest slope of a uniform reversal's energy against its polarisation, on the route where it's least, against the coercive fields along c of (111) HfO2 films with Ce, Y or Zr: 7.7 times as large on 5 values (mark 50%). This missed our marks. Films switch by nuclei and moving walls."], "members": [{"member": "n = 0 (Zr32O64)", "r²SCAN+rVV10": 42.7, "r²SCAN": 41.2, "PBEsol": 42.0, "LDA": 39.8, "HSE06": 41.2}, {"member": "n = 2 (Zr30Ti2O64)", "r²SCAN+rVV10": 37.0, "r²SCAN": 35.7, "PBEsol": 37.4, "LDA": 37.5, "HSE06": 34.4}, {"member": "n = 4 (Zr28Ti4O64)", "r²SCAN+rVV10": 36.5, "r²SCAN": 32.7, "PBEsol": 37.4, "LDA": 40.5, "HSE06": 32.7}], "agreement": {"margin": 2.0, "all methods": {"on_each_member's_sign": {"agree": 3, "disagree": 0}, "on_each_pair's_order": {"agree": 1, "disagree": 1, "too_close_to_tell": 1}}, "r²SCAN against r²SCAN+rVV10": {"on_each_member's_sign": {"agree": 3, "disagree": 0}, "on_each_pair's_order": {"agree": 2, "disagree": 0, "too_close_to_tell": 1}, "mean_difference": -2.2, "mean_absolute_difference_as_percent_of_the_mean_size": 5.7, "mean_absolute_difference_in_changes_between_members_as_percent_of_their_mean_size": 40.3}, "PBEsol against r²SCAN+rVV10": {"on_each_member's_sign": {"agree": 3, "disagree": 0}, "on_each_pair's_order": {"agree": 2, "disagree": 0, "too_close_to_tell": 1}, "mean_difference": 0.2, "mean_absolute_difference_as_percent_of_the_mean_size": 1.7, "mean_absolute_difference_in_changes_between_members_as_percent_of_their_mean_size": 25.8}, "LDA against r²SCAN+rVV10": {"on_each_member's_sign": {"agree": 3, "disagree": 0}, "on_each_pair's_order": {"agree": 1, "disagree": 0, "too_close_to_tell": 2}, "mean_difference": 0.533, "mean_absolute_difference_as_percent_of_the_mean_size": 6.4, "mean_absolute_difference_in_changes_between_members_as_percent_of_their_mean_size": 111.3}, "HSE06 against r²SCAN+rVV10": {"on_each_member's_sign": {"agree": 3, "disagree": 0}, "on_each_pair's_order": {"agree": 2, "disagree": 0, "too_close_to_tell": 1}, "mean_difference": -2.63, "mean_absolute_difference_as_percent_of_the_mean_size": 6.8, "mean_absolute_difference_in_changes_between_members_as_percent_of_their_mean_size": 37.1}}}, {"quantity": "the barrier to uniform reversal across the cation planes, in meV per formula unit", "methods_and_checks": ["DFT, from structures that the learned potential PET-MAD proposed. Each semilocal functional has its own relaxations, and any other method is a single point on those of r²SCAN+rVV10. A film is a bulk cell, strained from its own composition's stress-free polar phase. A barrier is its top over the starting state, so it leaves out the larger climb from any lower structure on the way. Barriers have no measured values. The nearest checks against measurements follow, for r²SCAN+rVV10. The steepest slope of a uniform reversal's energy against its polarisation, on the route where it's least, against the coercive fields along c of (111) HfO2 films with Ce, Y or Zr: 7.7 times as large on 5 values (mark 50%). This missed our marks. Films switch by nuclei and moving walls."], "members": [{"member": "n = 0 (Zr32O64)", "r²SCAN+rVV10": 133.0, "r²SCAN": 145.4, "PBEsol": 138.3, "LDA": 137.2, "HSE06": 166.5}, {"member": "n = 2 (Zr30Ti2O64)", "r²SCAN+rVV10": 121.0, "r²SCAN": 134.9, "PBEsol": 124.6, "LDA": 122.0, "HSE06": 153.4}, {"member": "n = 4 (Zr28Ti4O64)", "r²SCAN+rVV10": 105.7, "r²SCAN": 121.8, "PBEsol": 107.1, "LDA": 102.9, "HSE06": 137.7}], "agreement": {"margin": 2.0, "all methods": {"on_each_member's_sign": {"agree": 3, "disagree": 0}, "on_each_pair's_order": {"agree": 3, "disagree": 0}}, "r²SCAN against r²SCAN+rVV10": {"on_each_member's_sign": {"agree": 3, "disagree": 0}, "on_each_pair's_order": {"agree": 3, "disagree": 0}, "mean_difference": 14.1, "mean_absolute_difference_as_percent_of_the_mean_size": 11.8, "mean_absolute_difference_in_changes_between_members_as_percent_of_their_mean_size": 13.6}, "PBEsol against r²SCAN+rVV10": {"on_each_member's_sign": {"agree": 3, "disagree": 0}, "on_each_pair's_order": {"agree": 3, "disagree": 0}, "mean_difference": 3.43, "mean_absolute_difference_as_percent_of_the_mean_size": 2.9, "mean_absolute_difference_in_changes_between_members_as_percent_of_their_mean_size": 14.3}, "LDA against r²SCAN+rVV10": {"on_each_member's_sign": {"agree": 3, "disagree": 0}, "on_each_pair's_order": {"agree": 3, "disagree": 0}, "mean_difference": 0.8, "mean_absolute_difference_as_percent_of_the_mean_size": 2.2, "mean_absolute_difference_in_changes_between_members_as_percent_of_their_mean_size": 25.6}, "HSE06 against r²SCAN+rVV10": {"on_each_member's_sign": {"agree": 3, "disagree": 0}, "on_each_pair's_order": {"agree": 3, "disagree": 0}, "mean_difference": 32.6, "mean_absolute_difference_as_percent_of_the_mean_size": 27.2, "mean_absolute_difference_in_changes_between_members_as_percent_of_their_mean_size": 5.5}}}, {"quantity": "the barrier on the lowest free path found, in meV per formula unit", "methods_and_checks": ["DFT, from structures that the learned potential PET-MAD proposed. Each semilocal functional has its own relaxations, and any other method is a single point on those of r²SCAN+rVV10. A film is a bulk cell, strained from its own composition's stress-free polar phase. A barrier is its top over the starting state, so it leaves out the larger climb from any lower structure on the way. On a free path the rows of atoms needn't reverse in step, so its barrier depends on the cell's size. The main method is r²SCAN+rVV10. The other methods have only the saddle that is highest in the main one. Barriers have no measured values. The nearest checks against measurements follow, for r²SCAN+rVV10. The steepest slope of a uniform reversal's energy against its polarisation, on the route where it's least, against the coercive fields along c of (111) HfO2 films with Ce, Y or Zr: 7.7 times as large on 5 values (mark 50%). This missed our marks. Films switch by nuclei and moving walls."], "members": [{"member": "n = 0 (Zr32O64)", "r²SCAN+rVV10": 42.4, "r²SCAN": 41.0, "PBEsol": 41.7, "LDA": 39.4, "HSE06": 40.9}, {"member": "n = 2 (Zr30Ti2O64)", "r²SCAN+rVV10": 30.2, "r²SCAN": 27.2, "PBEsol": 31.6, "LDA": 32.3, "HSE06": 25.4}, {"member": "n = 4 (Zr28Ti4O64)", "note": "Its own record lists a doubt. On the free path HSE06 has only a point at the r²SCAN+rVV10 top, and is much lower there. Its own top may lie elsewhere on that path and be higher.", "r²SCAN+rVV10": 17.7, "r²SCAN": 12.6, "PBEsol": 20.4, "LDA": 26.4, "HSE06": 7.7}], "agreement": {"margin": 2.0, "all methods": {"on_each_member's_sign": {"agree": 3, "disagree": 0}, "on_each_pair's_order": {"agree": 3, "disagree": 0}}, "r²SCAN against r²SCAN+rVV10": {"on_each_member's_sign": {"agree": 3, "disagree": 0}, "on_each_pair's_order": {"agree": 3, "disagree": 0}, "mean_difference": -3.17, "mean_absolute_difference_as_percent_of_the_mean_size": 10.5, "mean_absolute_difference_in_changes_between_members_as_percent_of_their_mean_size": 15.0}, "PBEsol against r²SCAN+rVV10": {"on_each_member's_sign": {"agree": 3, "disagree": 0}, "on_each_pair's_order": {"agree": 3, "disagree": 0}, "mean_difference": 1.13, "mean_absolute_difference_as_percent_of_the_mean_size": 5.3, "mean_absolute_difference_in_changes_between_members_as_percent_of_their_mean_size": 13.8}, "LDA against r²SCAN+rVV10": {"on_each_member's_sign": {"agree": 3, "disagree": 0}, "on_each_pair's_order": {"agree": 3, "disagree": 0}, "mean_difference": 2.6, "mean_absolute_difference_as_percent_of_the_mean_size": 15.3, "mean_absolute_difference_in_changes_between_members_as_percent_of_their_mean_size": 47.4}, "HSE06 against r²SCAN+rVV10": {"on_each_member's_sign": {"agree": 3, "disagree": 0}, "on_each_pair's_order": {"agree": 3, "disagree": 0}, "mean_difference": -5.43, "mean_absolute_difference_as_percent_of_the_mean_size": 18.1, "mean_absolute_difference_in_changes_between_members_as_percent_of_their_mean_size": 34.4}}}, {"quantity": "the polarisation that reverses by the tetragonal structure, in μC/cm²", "methods_and_checks": ["DFT, from structures that the learned potential PET-MAD proposed. Each semilocal functional has its own relaxations, and any other method is a single point on those of r²SCAN+rVV10. A film is a bulk cell, strained from its own composition's stress-free polar phase. The nearest checks against measurements follow, for r²SCAN+rVV10. The polarisation by the tetragonal route, against spontaneous ones inferred from Y-doped HfO2 films: 12% off on 3 values (mark 20%). This met our marks. That polarisation, against √3 times the remanent one of (111) HfO2 films with Ce, Y or Zr: 2.1 times as large on 5 values (mark 20%); the changes are 46% off; 2 of 2 go the right way. This missed our marks. A remanent value counts only the part of a film that is polar and switches."], "members": [{"member": "n = 0 (Zr32O64)", "r²SCAN+rVV10": 53.7, "r²SCAN": 51.7, "PBEsol": 54.5, "LDA": 56.4}, {"member": "n = 2 (Zr30Ti2O64)", "r²SCAN+rVV10": 52.8, "r²SCAN": 49.3, "PBEsol": 53.9, "LDA": 56.9}, {"member": "n = 4 (Zr28Ti4O64)", "r²SCAN+rVV10": 51.8, "r²SCAN": 46.4, "PBEsol": 53.5, "LDA": 57.6}], "agreement": {"margin": 0.3, "all methods": {"on_each_member's_sign": {"agree": 3, "disagree": 0}, "on_each_pair's_order": {"agree": 0, "disagree": 3}}, "r²SCAN against r²SCAN+rVV10": {"on_each_member's_sign": {"agree": 3, "disagree": 0}, "on_each_pair's_order": {"agree": 3, "disagree": 0}, "mean_difference": -3.63, "mean_absolute_difference_as_percent_of_the_mean_size": 6.9, "mean_absolute_difference_in_changes_between_members_as_percent_of_their_mean_size": 178.9}, "PBEsol against r²SCAN+rVV10": {"on_each_member's_sign": {"agree": 3, "disagree": 0}, "on_each_pair's_order": {"agree": 3, "disagree": 0}, "mean_difference": 1.2, "mean_absolute_difference_as_percent_of_the_mean_size": 2.3, "mean_absolute_difference_in_changes_between_members_as_percent_of_their_mean_size": 47.4}, "LDA against r²SCAN+rVV10": {"on_each_member's_sign": {"agree": 3, "disagree": 0}, "on_each_pair's_order": {"agree": 0, "disagree": 3}, "mean_difference": 4.2, "mean_absolute_difference_as_percent_of_the_mean_size": 8.0, "mean_absolute_difference_in_changes_between_members_as_percent_of_their_mean_size": 163.2}}}, {"quantity": "the polarisation that reverses across the cation planes, in μC/cm²", "methods_and_checks": ["DFT, from structures that the learned potential PET-MAD proposed. Each semilocal functional has its own relaxations, and any other method is a single point on those of r²SCAN+rVV10. A film is a bulk cell, strained from its own composition's stress-free polar phase. The nearest checks against measurements follow, for r²SCAN+rVV10. The polarisation by the tetragonal route, against spontaneous ones inferred from Y-doped HfO2 films: 12% off on 3 values (mark 20%). This met our marks. That polarisation, against √3 times the remanent one of (111) HfO2 films with Ce, Y or Zr: 2.1 times as large on 5 values (mark 20%); the changes are 46% off; 2 of 2 go the right way. This missed our marks. A remanent value counts only the part of a film that is polar and switches."], "members": [{"member": "n = 0 (Zr32O64)", "r²SCAN+rVV10": 66.4, "r²SCAN": 67.8, "PBEsol": 66.2, "LDA": 66.1}, {"member": "n = 2 (Zr30Ti2O64)", "r²SCAN+rVV10": 68.3, "r²SCAN": 71.1, "PBEsol": 67.8, "LDA": 66.6}, {"member": "n = 4 (Zr28Ti4O64)", "r²SCAN+rVV10": 70.9, "r²SCAN": 76.7, "PBEsol": 69.6, "LDA": 67.2}], "agreement": {"margin": 0.3, "all methods": {"on_each_member's_sign": {"agree": 3, "disagree": 0}, "on_each_pair's_order": {"agree": 3, "disagree": 0}}, "r²SCAN against r²SCAN+rVV10": {"on_each_member's_sign": {"agree": 3, "disagree": 0}, "on_each_pair's_order": {"agree": 3, "disagree": 0}, "mean_difference": 3.33, "mean_absolute_difference_as_percent_of_the_mean_size": 4.9, "mean_absolute_difference_in_changes_between_members_as_percent_of_their_mean_size": 97.8}, "PBEsol against r²SCAN+rVV10": {"on_each_member's_sign": {"agree": 3, "disagree": 0}, "on_each_pair's_order": {"agree": 3, "disagree": 0}, "mean_difference": -0.667, "mean_absolute_difference_as_percent_of_the_mean_size": 1.0, "mean_absolute_difference_in_changes_between_members_as_percent_of_their_mean_size": 24.4}, "LDA against r²SCAN+rVV10": {"on_each_member's_sign": {"agree": 3, "disagree": 0}, "on_each_pair's_order": {"agree": 3, "disagree": 0}, "mean_difference": -1.9, "mean_absolute_difference_as_percent_of_the_mean_size": 2.8, "mean_absolute_difference_in_changes_between_members_as_percent_of_their_mean_size": 75.6}}}]}